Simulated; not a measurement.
{"formula": "Mn2NiGe2", "space_group": "Pmc2_1", "property": "plasma frequency and Fermi velocity", "method": {"name": "r²SCAN", "program": "The DFT code and BoltzTraP2 26.3.1", "known_error": "In our tests on 28 metals, its plasma frequencies missed the measured ones by 13% in the median and were mostly too high, most of all in the magnets Fe and FeSn, at 1.7 and 2.6 times the measured."}, "notes": ["BoltzTraP2 interpolated the bands from 399 irreducible k-points. The sums over the Fermi surface are at 300 K, without spin–orbit coupling. The plasma frequency is Drude's, unscreened. All electrons are taken to have one mean free path λ, which isn't calculated. Correlations that make electrons heavier are left out.", "These are the figures of the magnetic order that is given, and can change much with that order.", "The remaining notes are on the crystal's structure and ground state.", "A non-collinear magnetic order, of which none was calculated, may be lower.", "r²SCAN can give a metal moments that are too large, or that the real one lacks, and can choose the wrong order.", "r²SCAN's large moments on Mn made several metals' volumes over 5% too large in our tests."], "values": {"plasma_frequency_eV": 2.41, "rms_fermi_velocity_1e5_m_per_s": 2.47, "resistivity_times_mean_free_path_1e-16_ohm_m2": 23.6, "lowest_plasma_frequency_eV": 1.93, "highest_plasma_frequency_eV": 3.12, "resistivity_times_mean_free_path_along_best_axis_1e-16_ohm_m2": 15.4, "resistivity_times_mean_free_path_along_worst_axis_1e-16_ohm_m2": 34.6}, "structure": {"cell": {"a": 3.932, "b": 7.148, "c": 5.104}, "sites": [["Mn", "2a", 0, 0.0105, 0], ["Mn", "2a", 0, 0.3509, 0.2293], ["Ni", "2b", 0.5, 0.455, 0.5051], ["Ge", "2a", 0, 0.3093, 0.7348], ["Ge", "2b", 0.5, 0.1455, 0.262]], "relaxed_in": "r²SCAN", "starting_structure": "a calculated one from the Open Quantum Materials Database"}, "ground_state": {"method": "r²SCAN", "program": "dft", "energy_above_hull_meV_per_atom": 144, "magnetic_order": "antiferromagnetic"}, "notes_on_the_results": {"notes": ["The plasma frequency is 3.12 eV along a, 2.00 along c and 1.93 along b, with a root mean square of 2.41. On their own k-mesh, these sums have 0.52 states per eV and atom at the Fermi level.", "The resistivity times λ is 15.4 × 10⁻¹⁶ Ω m² along a, 30.2 along b and 34.6 along c, with a harmonic mean of 23.6.", "The remaining notes are on the crystal's structure and ground state.", "The crystal's relaxation began in space group Pmma with 10 atoms in the primitive cell, and didn't keep that symmetry.", "Against the structure on which the magnetic orders were first compared, the lowest one's relaxation shifts atoms by up to 0.33 Å."]}, "run_times": {"this_property": ["r²SCAN single point with band energies, 3 runs (10 atoms, 630 k-points, spin-polarised): from 50 s (bands at 144 k-points) to 58 s (bands at 399 k-points) on 16 vCPUs (AMD EPYC), summing to 2.8 min.", "BoltzTraP2, band interpolation and Boltzmann transport, 2 runs (10 atoms, 12 bands): 6 s (144 irreducible k-points) and 7 s (399 irreducible k-points) on 4 vCPUs (AMD EPYC).", "Together these used 45 vCPU-minutes."]}}